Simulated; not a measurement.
{"formula": "RbEu2F8", "space_group": "C2/m", "property": "Mössbauer parameters", "of": {"nucleus": "151Eu"}, "method": {"name": "r²SCAN", "program": "dft", "known_error": "In our tests its isomer shifts missed 26 measured ones by 1.3 mm/s on average, of a range of 14."}, "notes": ["The parameters are for atoms at rest. Velocities are for the γ ray of 21.54 keV. The coupling is eQVzz, for the ground level's tabulated quadrupole moment Q of +903 mb (Stone, IAEA, INDC(NDS)-0833, 2021).", "The isomer shift is against EuF₃, from the density at the nucleus by a straight line that is fitted to the measured shifts of 26 sites. It spreads the shifts of Eu(II) about half as widely again as they are measured. For Eu(III) it has held only in oxides and a fluoride. Beside Cl and Br, r²SCAN left that ion partly divalent, and its shift 4 mm/s too low. We haven't compared this nucleus's calculated couplings with measured ones.", "Spin–orbit coupling is left out, which can move the gradients at and beside Eu. In our tests it moved some heavy elements' by next to nothing, and Bi's in Bi₂Se₃ by over half.", "The gradients are those of the magnetic state, whose order, uneven filling of the orbitals or slight distortion can give a site a gradient or an asymmetry that the structure's symmetry forbids.", "In a metal, Eu that is really trivalent or of intermediate valence can come out too nearly divalent, with a shift that is several mm/s too low.", "The remaining notes are on the crystal's structure and ground state.", "r²SCAN can make the volume of a compound of divalent Eu 5% too small. It also binds trivalent Eu too weakly, by about 0.6 eV for each Eu atom beyond its usual error, in our test against measurement.", "r²SCAN can choose the wrong magnetic order in a metal."], "caution": "The crystal's structure or ground state is in some doubt; see the notes after the results.", "values": {"sites": {"Eu": {"isomer_shift_mm_per_s": 6.7, "quadrupole_coupling_mm_per_s": null}}}, "structure": {"cell": {"a": 6.965, "b": 10.933, "c": 4.371, "beta": 97.29}, "sites": [["Rb", "2a", 0, 0, 0], ["Eu", "4h", 0, 0.3263, 0.5], ["F", "4g", 0, 0.2732, 0], ["F", "4i", 0.4025, 0, 0.2413], ["F", "8j", 0.1895, 0.1473, 0.5642]], "relaxed_in": "r²SCAN", "starting_structure": "a guess, made by putting other elements into another crystal's structure, and relaxing or resizing it with learned potentials"}, "ground_state": {"method": "r²SCAN", "program": "dft", "energy_above_hull_meV_per_atom": 1, "magnetic_order": "antiferromagnetic"}, "notes_on_the_results": {"notes": ["At Eu the calculation gives a quadrupole coupling eQVzz of +10.32 mm/s, from Vzz = +8.21 at 47° to its shortest bond (to F) and η = 0.73, with Vzz in 10²¹ V/m².", "No quadrupole coupling is given as a value, since the f shell isn't half full, and this calculation can't be relied on for which of its orbitals are filled.", "No hyperfine field is given, since in our tests at Eu and Gd its contact part was 3 to 8 times the whole measured field.", "The remaining notes are on the crystal's structure and ground state.", "Its Eu has a moment of about 6 μB, which marks it as trivalent, or nearly so. The real trivalent ion has no moment in its ground state, since its orbital moment, which is left out here, cancels its spin. r²SCAN also puts its one empty majority-spin 4f level at or just above the Fermi level, which closes any real gap or makes it far too narrow.", "Against the structure on which the magnetic orders were first compared, the lowest one's relaxation strains the crystal by up to 1.1%.", "The ground state's Fermi level lies about 0.1 eV below a gap of about 0.5 eV, with 2 holes between them for every 22 atoms. r²SCAN puts europium's filled 4f states too high, which often closes a gap. In that functional the crystal's electrons nearly fill whole bands, so the real one may well be a semiconductor."]}, "run_times": {"this_property": ["r²SCAN single point with electric field gradients, 2 runs (22 atoms, spin-polarised): 68 s (252 k-points) and 70 s (600 k-points) on 16 vCPUs."]}}